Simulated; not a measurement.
{"formula": "Sr4Bi11", "space_group": "P-1", "property": "Bader charges", "method": {"name": "r²SCAN+rVV10, with Bader's analysis of the density", "program": "our DFT code", "known_error": "In our tests on over 100 crystals, our DFT code's and VASP's mean charges of an element differed by 0.01 e in the median, and by about 0.3 e at most, in perchlorates, where our DFT code's match a calculation with all the electrons."}, "notes": ["Sites are numbered by element in the order of the structure's list, and are given only where an element's atoms differ by 0.05 e or more.", "A Bader charge is not an oxidation state: in a salt it's usually smaller, and in an alloy it also counts how the atoms share the space.", "Our own script averages the atoms' charges, and gives any maximum of the density on a bond between two like atoms of a non-metal or metalloid to those atoms.", "Electrons between the atoms, as in an electride, count as an atom's unless the density has a maximum there.", "The values leave out spin–orbit coupling."], "structure": {"cell": {"a": 6.567, "b": 8.666, "c": 9.233, "alpha": 98.04, "beta": 104.12, "gamma": 91.94}, "sites": [["Sr", "2i", 0.1812, 0.3807, 0.1986], ["Sr", "2i", 0.3739, 0.9593, 0.7641], ["Bi", "1a", 0, 0, 0], ["Bi", "2i", 0.092, 0.2825, 0.8072], ["Bi", "2i", 0.1636, 0.0363, 0.3789], ["Bi", "2i", 0.2343, 0.5535, 0.6245], ["Bi", "2i", 0.3939, 0.6649, -0.0008], ["Bi", "2i", 0.4344, 0.7332, 0.3975]], "relaxed_in": "r²SCAN+rVV10", "starting_structure": "a calculated one from the Alexandria database"}, "values": {"mean_charges_e": {"Sr": 1.35, "Bi": -0.49}, "charges_of_unlike_sites_e": {"Bi1": -0.7, "Bi2": -0.42, "Bi3": -0.55, "Bi4": -0.51, "Bi5": -0.57, "Bi6": -0.3}, "mean_basin_volumes_Å3": {"Sr": 21.4, "Bi": 38.0}}, "ground_state": {"method": "r²SCAN+rVV10", "program": "our DFT code", "energy_above_hull_meV_per_atom": 107, "magnetic_order": "none"}, "run_times": {"this_property": ["Our DFT code, r²SCAN+rVV10 single point with Bader charges (15 atoms, 200 k-points): 46 s on 16 vCPUs (Intel Xeon)."]}}